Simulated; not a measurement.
{"formula": "Sr3Fe2TiO9", "space_group": "P-3m1", "property": "magnetocrystalline anisotropy and orbital moments", "method": {"name": "r²SCAN with spin–orbit coupling, by second variation with a local stand-in for r²SCAN's exchange–correlation kernel in the spins' response", "program": "dft", "known_error": "On 20 ferromagnetic metals in our tests, given their measured structures and orders, it had the measured easy direction for 15 and the anisotropy constant within a factor of two for 10, but another order can reverse its sign."}, "notes": ["The finest k-mesh has 2,304 points, with 103 empty bands and a smearing of 0.1 eV.", "An element's sites are numbered as they come in the structure.", "The remaining notes are on the crystal's structure and ground state.", "r²SCAN+U can choose the wrong magnetic order, or give one to a crystal that really has none."], "caution": "The crystal's structure or ground state is in some doubt; see the notes after the results.", "values": {"anisotropy_constant_MJ_per_m3": null}, "structure": {"cell": {"a": 5.475, "c": 6.697}, "sites": [["Sr", "1a", 0, 0, 0], ["Sr", "2d", "1/3", "2/3", 0.3313], ["Fe", "2d", "1/3", "2/3", 0.8332], ["Ti", "1b", 0, 0, 0.5], ["O", "3e", 0.5, 0, 0], ["O", "6i", 0.1674, 0.8326, 0.6681]], "relaxed_in": "r²SCAN+U (U = 2.5 eV on Fe and 1.4 eV on Ti)", "starting_structure": "a calculated one from the Alexandria database"}, "ground_state": {"method": "r²SCAN+U", "program": "dft", "energy_above_hull_meV_per_atom": 14, "magnetic_order": "ferromagnetic"}, "notes_on_the_results": {"notes": ["None of the figures below is given as a value, since it is an oxide or a halide that comes out as a metal, which is often false and then spoils the anisotropy.", "Spin–orbit coupling is added to the collinear state by second variation. In r²SCAN the spin moments within atomic spheres are Fe 3.24, Ti 0.05, O1 0.07, O2 0.10 μB. This calculation leaves out the U, so its moments and gap differ from the ground state's. The net spin moment gives μ₀M = 0.54 T.", "The spins come out lying in the plane at right angles to c. Along c they cost 0.0024 meV per magnetic atom more, so K = −0.0045 MJ/m³, to within about 0.0014 from the k-points and their smearing.", "Orbital moments within atomic spheres, in second variation, with the spins along c and then along a, and positive where parallel to the atom's spin: Fe 0.007 and 0.007 μB.", "The remaining notes are on the crystal's structure and ground state.", "The Fe ions lie on a symmetry axis and, by a rough count from the net moment, may have their d level partly filled, and no run started from a Jahn–Teller distortion that alternates from ion to ion. So r²SCAN+U could have missed a gap that needs such a distortion, or an order of the orbitals or charges.", "The crystal comes out as a metal with its U, which suits insulators: a U favours moments, and an order of charges or orbitals that would open a gap can be missed."]}, "run_times": {"this_property": ["r²SCAN single point with force-theorem magnetic anisotropy, 2 runs (15 atoms, 288 k-points, spin-polarised): 29 s and 86 s (2,304-point k-mesh for the non-self-consistent bands) on 16 vCPUs (AMD EPYC).", "pymatgen, Ewald sums of magnetic dipoles: 1 s on 4 vCPUs (AMD EPYC).", "Together these used 31 vCPU-minutes."]}}